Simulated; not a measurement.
{"formula": "CsAgFeF6", "space_group": "Pnma", "property": "band gap", "method": {"name": "HSE06, without phonons or spin–orbit coupling", "program": "dft", "known_error": "In our tests on 44 magnetic insulators of 3d metals, HSE06 missed the measured gap, mostly an edge of absorption, by 0.7 eV on average, and was usually too wide."}, "notes": ["Whether the gap is direct is judged in the zone of the magnetic cell, which is twice as large as the crystal's primitive cell and folds its bands.", "The remaining notes are on the crystal's structure and ground state.", "r²SCAN+U can choose the wrong magnetic order, or give one to a crystal that really has none."], "caution": "The crystal's structure or ground state is in some doubt; see the notes after the results.", "values": {"band_gap_eV": 2.48, "gap_type": "direct", "least_direct_gap_eV": 2.48, "sizes_of_the_largest_moments_within_atomic_spheres_μB": {"Fe": 4.09, "Ag": 0.62, "F": 0.2}}, "structure": {"cell": {"a": 7.301, "b": 7.607, "c": 10.575}, "sites": [["Cs", "4c", 0.0213, 0.25, 0.3753], ["Ag", "4c", 0.1926, 0.25, 0.7449], ["Fe", "4a", 0, 0, 0], ["F", "4c", 0.0676, 0.25, 0.0093], ["F", "4c", 0.4387, 0.25, 0.8388], ["F", "8d", 0.124, 0.5134, 0.8387], ["F", "8d", 0.2256, 0.555, 0.0836]], "relaxed_in": "r²SCAN+U (U = 2.5 eV on Fe)", "starting_structure": "a measured one from the Crystallography Open Database"}, "ground_state": {"method": "r²SCAN+U", "program": "dft", "energy_above_hull_meV_per_atom": 0, "band_gap_eV": 0.83, "magnetic_order": "antiferromagnetic"}, "notes_on_the_results": {"notes": ["The remaining notes are on the crystal's structure and ground state.", "In its magnetic order, a distortion strains the crystal by up to 0.4% and shifts atoms by up to 0.08 Å, which is averaged out in the structure that is given."]}, "run_times": {"this_property": ["HSE06 single point (72 atoms, 4 k-points, spin-polarised): 74 s on 32 vCPUs (AMD EPYC)."]}}